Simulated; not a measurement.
{"formula": "Pd5Bi4", "space_group": "I4/m", "property": "electric field gradients and quadrupole couplings", "method": {"name": "r²SCAN", "program": "our DFT code", "known_error": "In our tests on 74 crystals, 83 quadrupole couplings of various elements lay typically 10% from the measured ones, and within 25% four times in five, though small ones can be far off."}, "notes": ["The gradients are for atoms at rest. Vzz is the tensor's principal value of largest size. A coupling is the size of eQVzz/h, for the isotope's tabulated quadrupole moment Q (Stone, IAEA, INDC(NDS)-0833, 2021, and for Bi arXiv:2503.19488). A site's number counts its element's sites in the structure's order. The gradients are calculated with harder PAW data than usual, which can change the gradients at elements other than Bi by about a tenth.", "Spin–orbit coupling is left out, which can move the gradients at and beside Bi. In our tests it moved some heavy elements' by next to nothing, and Bi's in Bi₂Se₃ by over half."], "caution": "Some of these results are doubtful; see the notes after them.", "structure": {"cell": {"a": 10.118, "c": 4.046}, "sites": [["Pd", "2a", 0, 0, 0], ["Pd", "8h", 0.3184, 0.4171, 0], ["Bi", "8h", 0.0912, 0.268, 0]], "relaxed_in": "r²SCAN", "starting_structure": "a calculated one from the Alexandria database"}, "values": {"sites": {"Pd1": {"Vzz_1e21_V_per_m2": -5.17, "asymmetry": 0.0, "isotope": "105Pd", "quadrupole_coupling_size_MHz": 82.5, "highest_NQR_line_MHz": 24.8}, "Pd2": {"Vzz_1e21_V_per_m2": -2.64, "asymmetry": 0.44, "isotope": "105Pd", "quadrupole_coupling_size_MHz": 42.1, "highest_NQR_line_MHz": 12.2}, "Bi": {"Vzz_1e21_V_per_m2": -28.3, "asymmetry": 0.67, "Vzz_axis": "at right angles to c", "isotope": "209Bi", "quadrupole_coupling_size_MHz": 289, "highest_NQR_line_MHz": 46.4}}}, "ground_state": {"method": "r²SCAN", "program": "our DFT code", "energy_above_hull_meV_per_atom": 71, "magnetic_order": "none"}, "notes_on_the_results": {"notes": ["By Löwdin's projections, Bi's p orbital along the axis of Vzz holds 1.12 electrons, and the two across it 1.00 each on average. These counts move charge from anions to cations, so they compare only between sites with like neighbours, and to about 0.03 electron. In our tests an imbalance of under 0.2 electron followed the gradient poorly.", "The gradient at Pd1 and Pd2 is what is left of large parts that cancel. In our repeats of gradients over 0.3 × 10²¹ V/m² that passed our other checks, our DFT code's and VASP's sizes differed by over a quarter at 3 of 36 sites of Pd and 12 of 55 of Pt.", "At Pd1 and Pd2, a coarser mesh of k-points may change the gradient by up to a quarter, or by 0.04 × 10²¹ V/m² where it is small."]}, "run_times": {"this_property": ["Our DFT code, r²SCAN single point with electric field gradients, 2 runs (9 atoms, 800 eV cutoff): 26 s (1,029 k-points) and 60 s (2,187 k-points) on 16 vCPUs (Intel Xeon).", "Our DFT code, r²SCAN single point (9 atoms, 648 k-points): 16 s on 16 vCPUs (Intel Xeon).", "Together these used 27 vCPU-minutes."]}}